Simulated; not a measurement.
{"formula": "MnHf3N4", "space_group": "I4/mmm", "property": "relaxed structure and formation energy", "method": {"name": "r²SCAN", "program": "dft", "known_error": "On magnetic metals in our tests, it missed measured formation enthalpies by 0.08 eV per atom and volumes by 2% on average. Its competing phases and elements may have used any of our builds. Put on one zero, their energies agreed within 0.13 meV per atom in nine of ten, but about one magnetic run in fifty ended in another state."}, "notes": ["A learned potential took the relaxation's first steps, and DFT finished it. No distortion of lower symmetry was looked for, except any that an order of spins or orbitals brings, so the crystal may be unstable against one.", "The values with spin–orbit coupling rest on a further run, with no atom moved and the spins started along c. All the others leave it out.", "The hull is built from a list of measured and predicted phases of these elements, in the same method. Most of those were relaxed by a learned potential and then loosely by DFT, which in a few left the potential's cell as it was.", "In our tests the cohesive energies of 22 transition metals missed by 0.4 eV per atom on average, and a compound carries its elements' errors in proportion.", "The states at the Fermi level are averaged over about 0.1 eV.", "A label such as Hf1 counts that element's sites, in the structure's order.", "Our list of phases has no other structure of this formula, so none was compared.", "r²SCAN can give a metal moments that are too large, or that the real one lacks, and can choose the wrong order."], "values": {"formation_energy_eV_per_atom": -1.621, "energy_above_hull_meV_per_atom": 19, "cohesive_energy_eV_per_atom": 6.81, "band_gap_eV": 0.0, "states_at_fermi_level_per_eV_per_atom": 0.21, "unenhanced_sommerfeld_coefficient_mJ_per_K2_per_mol_of_atoms": 0.49, "density_g_per_cm3": 11.77, "volume_Å3_per_atom": 11.4, "magnetic_order": "antiferromagnetic", "kind_of_order_is_decided_in_this_method": true, "net_moment_μB_per_formula_unit": 0.0, "formation_energy_with_spin_orbit_eV_per_atom": -1.617, "band_gap_with_spin_orbit_eV": 0.0, "states_at_fermi_level_with_spin_orbit_per_eV_per_atom": 0.21, "dimensions_of_bonding": 3, "is_polar": false, "nearest_neighbours_Å": {"Hf–N": 2.23, "Mn–N": 2.24}, "neighbours": {"Mn": "6 N (4 at 2.24 and 2 at 2.29 Å) and 12 Hf (4 at 3.17 and 8 at 3.19 Å) [MnN₆ octahedron]", "Hf1": "6 N (2 at 2.23 and 4 at 2.24 Å), 4 Mn at 3.17 Å and 8 Hf at 3.19 Å [HfN₆ octahedron]", "Hf2": "6 N (4 at 2.24 and 2 at 2.26 Å), 8 Hf (4 at 3.17 and 4 at 3.19 Å) and 4 Mn at 3.19 Å [HfN₆ octahedron]", "N1": "2 Mn at 2.24 Å and 4 Hf (2 at 2.24 and 2 at 2.26 Å)", "N2": "5 Hf (1 at 2.23 and 4 at 2.24 Å) and 1 Mn at 2.29 Å"}, "lowest_mixture_of_other_formulas": [{"formula": "Hf3N4", "space_group": "Pnma", "share_of_atoms": 0.492, "formation_energy_eV_per_atom": -1.873, "structure_is_from": "the Materials Project"}, {"formula": "Hf7N8", "space_group": "P-1", "share_of_atoms": 0.352, "formation_energy_eV_per_atom": -1.907, "structure_is_from": "OQMD"}, {"formula": "Mn4N", "space_group": "Pm-3m", "share_of_atoms": 0.156, "formation_energy_eV_per_atom": -0.31, "structure_is_from": "the Materials Project"}], "energy_above_that_mixture_meV_per_atom": 19}, "structure": {"cell": {"a": 4.488, "c": 9.054}, "sites": [["Mn", "2a", 0, 0, 0], ["Hf", "2b", 0, 0, 0.5], ["Hf", "4d", 0, 0.5, 0.25], ["N", "4c", 0, 0.5, 0], ["N", "4e", 0, 0, 0.2534]], "relaxed_in": "r²SCAN", "before_relaxation": {"source": "a calculated one from the Alexandria database", "space_group": "I4/mmm", "cell": {"a": 4.475, "c": 9.12}, "sites": [["Mn", "2a", 0, 0, 0], ["Hf", "2b", 0, 0, 0.5], ["Hf", "4d", 0, 0.5, 0.25], ["N", "4c", 0, 0.5, 0], ["N", "4e", 0, 0, 0.2571]]}}, "notes_on_the_results": {"notes": ["Through its 6 N, Mn shares edges with 12 Hf, and corners with 4 Mn (Mn–N–Mn 180°) and 2 Hf. Through its 6 N, Hf1 shares edges with 4 Mn and 8 Hf, and corners with 2 Mn and 4 Hf (Hf–N–Hf 180°). Through its 6 N, Hf2 shares edges with 4 Mn and 8 Hf, and corners with 6 Hf (Hf–N–Hf 178 to 180°).", "The formation energy is relative to antiferromagnetic δ-Mn (lower in r²SCAN than its usual form), hcp Hf and N₂ molecules."]}, "run_times": {"relaxation_and_ground_state": ["The learned potential PET-OMat, first guess at the structure, which DFT may not use (8 atoms): 8 s on 4 vCPUs (AMD EPYC).", "r²SCAN single point, 13 runs (spin-polarised): from 9 s (8 atoms, 128 k-points, light settings) to 37 s (8 atoms, 972 k-points) on 4 vCPUs, summing to 4.1 min.", "r²SCAN single point, 3 runs (16 atoms, spin-polarised): from 11 s (216 k-points, light settings) to 26 s (480 k-points) on 16 vCPUs (AMD EPYC), summing to 53 s.", "r²SCAN relaxation, 7 runs (spin-polarised): from 11 s (8 atoms, 432 k-points, 6 steps) to 39 s (16 atoms, 480 k-points, 4 steps) on 16 vCPUs (AMD EPYC), summing to 2.4 min.", "r²SCAN single point with band energies (16 atoms, 480 k-points, bands at 231 k-points, spin-polarised): 53 s on 16 vCPUs (AMD EPYC).", "r²SCAN single point with density of states (16 atoms, 180 k-points, 1,440-point k-mesh for the density of states, spin-polarised): 27 s on 16 vCPUs (AMD EPYC).", "r²SCAN+SOC single point with density of states (16 atoms, 180 k-points, 1,440-point k-mesh for the density of states): 2.0 min on 16 vCPUs (AMD EPYC).", "Together these used 2.0 vCPU-hours."]}}